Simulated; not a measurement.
{"formula": "Sc5AgGa2", "space_group": "I4/mcm", "property": "optical response and colour of a metal", "method": {"name": "r²SCAN", "program": "dft", "known_error": "In our tests on 21 metals, its reflectance near 633 nm missed the measured one by 4 percentage points in the median, but by 19 to 28 in copper, TiN and AuAl₂, and in an earlier test by 38 in VN."}, "notes": ["The spectrum is that of independent particles, without local fields or spin–orbit coupling. The free electrons' damping isn't calculated, but taken as 0.1 eV. The transitions between bands are smeared by 0.1 eV, and their lifetimes, which would smooth peaks and dips, are left out.", "A reflectance is a flat surface's at normal incidence, and the colour is that of its mirror reflection in daylight. They and ε are means over polarisations. The film is free-standing and has that mean ε, and the sunlight is AM1.5G. The sphere is far smaller than the wavelength, and a value for a range is a mean over photon energy. The dip is the lowest clear local minimum from 390 to 750 nm, and its place is only rough.", "The lowest plasmon is taken as the first energy at which ε₁ rises through zero with an ε₂ under 2, or under 5 if that zero is sharp. The strongest peak of energy loss can lie far higher. Over 8 eV ε₁ often grazes zero, so the plasmon can be many eV wide, and another zero could have counted. Its energy hasn't been tested against measurement."], "structure": {"cell": {"a": 7.095, "c": 13.488}, "sites": [["Sc", "4c", 0, 0, 0], ["Sc", "16l", 0.1682, 0.6682, 0.1457], ["Ag", "4a", 0, 0, 0.25], ["Ga", "8h", 0.3733, 0.8733, 0]], "relaxed_in": "r²SCAN", "starting_structure": "a calculated one from the Alexandria database"}, "values": {"unscreened_plasma_energy_of_free_electrons_eV": 1.64, "least_unscreened_plasma_energy_over_polarisations_eV": 1.46, "polarisation_of_plasmon_and_onset": "across c", "lowest_plasmon_eV": 13.43, "interband_onset_eV": null, "reflectance_percent": {"450 nm": 36, "550 nm": 43, "633 nm": 57, "650 nm": 59}, "permittivity_at_633_nm": {"ε1": -5.6, "ε2": 10}, "dip_in_reflectance": {"wavelength_nm": 430, "reflectance_percent": 35}, "interband_ε2": {"0.5 eV": 78, "0.75 eV": 49, "1 eV": 45, "1.25 eV": 31, "1.5 eV": 21, "2 eV": 9.7, "3 eV": 8.5, "5 eV": 6.0}, "plasmonic_quality_−ε1/ε2_at_633_nm": 0.55, "colour_CIELAB": {"L*": 73, "a*": 7, "b*": 11, "C*": 14}, "sunlight_absorbed_by_an_opaque_piece_percent": 43, "daylight_through_a_10_nm_film_percent": 45, "width_of_hyperbolic_range_eV": 0.0, "absorption_of_a_small_sphere_in_water_um2_per_um3": {"400 to 700 nm": 26, "700 to 1350 nm": 5.5}, "mean_interband_ε2_from_800_to_2500_nm": 42}, "ground_state": {"method": "r²SCAN", "program": "dft", "energy_above_hull_meV_per_atom": 39, "magnetic_order": "none"}, "notes_on_the_results": {"notes": ["The free electrons' plasma energy is 1.64 eV (1.7 across c and 1.5 along c). The plasmon is given for light polarised across c, where the crystal conducts best. That polarisation's ε₁ first rises through zero at 2.42 eV, but with an ε₂ of 8.0 that is too damped to count as a plasmon. The lowest zero that is sharp, or has little loss, is the plasmon at 13.43 eV.", "Up to 8 eV, the mean ε₂ of the transitions between bands has a local peak of 10 at 6.0 eV. For light polarised across c, the ε₂ of the transitions between bands is already over 1 at 0.3 eV, the lowest energy that is looked at, so no onset is given. A clear window, in which it stays under 1 just above the plasmon, is looked for only where the plasmon lies under 5 eV.", "At 633 nm, depending on the polarisation, it reflects 58% across c and 55% along c, a contrast of 4 points by the unrounded values.", "Between 0.5 and 5 eV, a small sphere of it in water absorbs with its most prominent peak at 4.64 eV, where its cross-section for each volume is 57 μm² per μm³ and ε is −0.64 + 5.4i for the polarisation that absorbs most. The sphere's plasmon needs ε₁ near −3.5 and a small ε₂.", "From 3.82 eV to 4.79 eV, ε₁ is negative for one polarisation and positive for another, and that is the widest of several such stretches. But to count as hyperbolic it has to be larger in size than ε₂ in both, and no such range is 0.05 eV wide. Within that stretch it comes nearest at 4.40 eV, where ε is 1.6 + 6.3i across c and −1.4 + 6.6i along c."]}, "run_times": {"this_property": ["r²SCAN single point with independent-particle optics (16 atoms, 200 k-points, 100-point k-mesh for the optics, 248 bands, k·p interpolation between the k-points): 3.7 min on 4 vCPUs (Intel Xeon)."]}}